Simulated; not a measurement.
{"formula": "CaY2S4", "space_group": "Pnma", "property": "relaxed structure and formation energy", "method": {"name": "r²SCAN", "program": "dft", "known_error": "On compounds other than oxides and halides in our tests, it missed measured formation enthalpies by 0.06 eV per atom and volumes by 1.6% on average. Its competing phases and elements may have used any of our builds. Put on one zero, their energies agreed within 0.13 meV per atom in nine of ten, but about one magnetic run in fifty ended in another state."}, "notes": ["A learned potential took the relaxation's first steps, and DFT finished it. No distortion of lower symmetry was looked for, except any that an order of spins or orbitals brings, so the crystal may be unstable against one.", "The hull is built from a list of measured and predicted phases of these elements, in the same method. Most of those were relaxed by a learned potential and then loosely by DFT, which in a few left the potential's cell as it was.", "In our tests the cohesive energies of 22 transition metals missed by 0.4 eV per atom on average, and a compound carries its elements' errors in proportion.", "A label such as Y1 counts that element's sites, in the structure's order.", "The formation energy is relative to fcc Ca, hcp Y (ferromagnetic in r²SCAN, unlike the real metal; the moments lower that metal by about 40 meV per Y atom) and orthorhombic S₈.", "The gap in r²SCAN is typically 20 to 30% too narrow, by our tests."], "structure": {"cell": {"a": 12.997, "b": 3.898, "c": 13.133}, "sites": [["Ca", "4c", 0.1298, 0.25, 0.0819], ["Y", "4c", 0.3541, 0.25, 0.2967], ["Y", "4c", 0.3917, 0.25, 0.9168], ["S", "4c", 0.0288, 0.25, 0.8824], ["S", "4c", 0.2442, 0.25, 0.4744], ["S", "4c", 0.2821, 0.25, 0.737], ["S", "4c", 0.4672, 0.25, 0.1173]], "relaxed_in": "r²SCAN", "before_relaxation": {"source": "a calculated one from the Materials Project", "space_group": "Pnma", "cell": {"a": 12.995, "b": 3.899, "c": 13.138}, "sites": [["Ca", "4c", 0.13, 0.25, 0.0818], ["Y", "4c", 0.3538, 0.25, 0.2969], ["Y", "4c", 0.392, 0.25, 0.9165], ["S", "4c", 0.029, 0.25, 0.8822], ["S", "4c", 0.2436, 0.25, 0.4744], ["S", "4c", 0.2822, 0.25, 0.7367], ["S", "4c", 0.4666, 0.25, 0.1173]]}}, "values": {"formation_energy_eV_per_atom": -2.424, "energy_above_hull_meV_per_atom": 0, "cohesive_energy_eV_per_atom": 5.59, "band_gap_eV": 1.93, "gap_is_direct": true, "least_direct_gap_eV": 1.93, "density_g_per_cm3": 3.46, "volume_Å3_per_atom": 23.76, "magnetic_order": "none", "dimensions_of_bonding": 3, "is_polar": false, "nearest_neighbours_Å": {"Y–S": 2.71, "Ca–S": 2.88}, "neighbours": {"Ca": "7 S at 2.88 to 3.04 Å", "Y1 and Y2": "6 S at 2.71 to 2.81 Å [YS₆ octahedron, angles 84 to 102°]", "S1": "2 Y at 2.72 Å and 3 Ca (2 at 2.88 and 1 at 2.93 Å)", "S2 and S3": "3 Y at 2.74 to 2.76 Å and 2 Ca at 2.91 to 3.04 Å", "S4": "4 Y (2 at 2.71, 1 at 2.78 and 1 at 2.81 Å)"}, "shortest_distances_of_other_pairs_Å": {"Ca–Ca": 3.9, "Y–Y": 3.9, "Ca–Y": 3.92}, "lowest_mixture_of_other_formulas": [{"formula": "Y2S3", "space_group": "Ia-3", "share_of_atoms": 0.714, "formation_energy_eV_per_atom": -2.408, "structure_is_by_analogy": true}, {"formula": "CaS", "space_group": "Fm-3m", "share_of_atoms": 0.286, "formation_energy_eV_per_atom": -2.461, "structure_is_from": "the Materials Project"}], "energy_above_that_mixture_meV_per_atom": -1}, "measured": ["Measured: density 3.48 g/cm³ (Yb3S4 type, low-temperature modification, X-ray)."], "notes_on_the_results": {"notes": ["Through its 7 S, Ca shares faces with 2 Ca, edges with 2 Ca and 5 Y, and corners with 8 Y. Through its 6 S, Y1 shares edges with 4 Ca and 4 Y, and corners with 4 Ca and 3 Y (Y–S–Y 120 to 128°). Through its 6 S, Y2 shares edges with 1 Ca and 6 Y, and corners with 4 Ca and 3 Y (Y–S–Y 120 to 128°).", "The Y₂S₃ in the mixture lies 9 meV per atom below a measured form, which is in space group P2_1/m (COD 4030479).", "Learned potentials relaxed some other structures of this formula and put them higher, and DFT didn't calculate them, so one may still be lower. The nearest is in space group I-42d, and is estimated to lie about 40 meV per atom higher.", "The relaxed crystal is itself among the listed phases, one from the Materials Project, and the Materials Project or the COD lists a sample in its space group.", "No moments survive from a start with parallel spins.", "The band gap is direct, at Γ."]}, "run_times": {"relaxation_and_ground_state": ["r²SCAN single point, 2 runs (28 atoms): 28 s (56 k-points) and 81 s (20 k-points, spin-polarised) on 4 vCPUs.", "r²SCAN relaxation (28 atoms, 20 k-points, 4 steps): 55 s on 4 vCPUs (Intel Xeon Platinum 8375C).", "r²SCAN single point with band energies (28 atoms, 20 k-points, bands at 42 k-points): 13 s on 16 vCPUs (AMD EPYC).", "r²SCAN single point with band energies (28 atoms, 20 k-points, bands at 4 k-points): 31 s on 4 vCPUs (Intel Xeon Platinum 8488C).", "Together these used 16 vCPU-minutes."]}}